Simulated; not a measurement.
{"series": "Responses to fields and strains: GaN with n Mg on cation sites and n Hf on cation sites, in a cell of 48 formula units, as a film at -2% strain", "what_changes": "the number n", "about": "These values are gathered from the members' own records, and the series may have further members that aren't given here. A pair of members is compared in the methods that have both. The methods disagree on it if two put it in opposite orders, each by more than any stated margin, and it's otherwise too close to tell if one is within that margin. Signs are counted likewise. A percentage is null where the mean size is within the margin. Agreement between methods doesn't show that they're right.", "quantities": [{"quantity": "the wurtzite phase's static permittivity along c", "methods_and_checks": ["DFT, for one domain at 0 K, from structures that the learned potential PET-MAD proposed. Each functional has its own relaxations. Against measurements, the static permittivity of stress-free cells in r²SCAN+rVV10 had errors of +0 to +1% (2 values) in GaN."], "members": [{"member": "n = 0 (Ga48N48)", "r²SCAN+rVV10": 10.3, "r²SCAN": 10.4, "PBEsol": 10.91, "LDA": 10.45}, {"member": "n = 4 (Ga40Mg4Hf4N48)", "r²SCAN+rVV10": 11.25, "r²SCAN": 11.33, "PBEsol": 11.96, "LDA": 11.54}, {"member": "n = 8 (Ga32Mg8Hf8N48)", "r²SCAN+rVV10": 11.44, "r²SCAN": 11.5, "PBEsol": 12.16, "LDA": 11.8}], "agreement": {"margin": 0.05, "all methods": {"on_each_member's_sign": {"agree": 3, "disagree": 0}, "on_each_pair's_order": {"agree": 3, "disagree": 0}}, "r²SCAN against r²SCAN+rVV10": {"on_each_member's_sign": {"agree": 3, "disagree": 0}, "on_each_pair's_order": {"agree": 3, "disagree": 0}, "mean_difference": 0.08, "mean_absolute_difference_as_percent_of_the_mean_size": 0.7, "mean_absolute_difference_in_changes_between_members_as_percent_of_their_mean_size": 3.5}, "PBEsol against r²SCAN+rVV10": {"on_each_member's_sign": {"agree": 3, "disagree": 0}, "on_each_pair's_order": {"agree": 3, "disagree": 0}, "mean_difference": 0.68, "mean_absolute_difference_as_percent_of_the_mean_size": 6.2, "mean_absolute_difference_in_changes_between_members_as_percent_of_their_mean_size": 9.6}, "LDA against r²SCAN+rVV10": {"on_each_member's_sign": {"agree": 3, "disagree": 0}, "on_each_pair's_order": {"agree": 3, "disagree": 0}, "mean_difference": 0.267, "mean_absolute_difference_as_percent_of_the_mean_size": 2.4, "mean_absolute_difference_in_changes_between_members_as_percent_of_their_mean_size": 18.4}}}, {"quantity": "the wurtzite phase's e33, in C/m²", "methods_and_checks": ["DFT, for one domain at 0 K, from structures that the learned potential PET-MAD proposed. Each functional has its own relaxations. This quantity wasn't checked against measurements in GaN."], "members": [{"member": "n = 0 (Ga48N48)", "r²SCAN+rVV10": 0.59, "r²SCAN": 0.52, "PBEsol": 0.55, "LDA": 0.62}, {"member": "n = 4 (Ga40Mg4Hf4N48)", "r²SCAN+rVV10": 0.88, "r²SCAN": 0.81, "PBEsol": 0.85, "LDA": 0.93}, {"member": "n = 8 (Ga32Mg8Hf8N48)", "r²SCAN+rVV10": 1.08, "r²SCAN": 0.99, "PBEsol": 1.02, "LDA": 1.12}], "agreement": {"margin": 0.015, "all methods": {"on_each_member's_sign": {"agree": 3, "disagree": 0}, "on_each_pair's_order": {"agree": 3, "disagree": 0}}, "r²SCAN against r²SCAN+rVV10": {"on_each_member's_sign": {"agree": 3, "disagree": 0}, "on_each_pair's_order": {"agree": 3, "disagree": 0}, "mean_difference": -0.0767, "mean_absolute_difference_as_percent_of_the_mean_size": 9.0, "mean_absolute_difference_in_changes_between_members_as_percent_of_their_mean_size": 4.1}, "PBEsol against r²SCAN+rVV10": {"on_each_member's_sign": {"agree": 3, "disagree": 0}, "on_each_pair's_order": {"agree": 3, "disagree": 0}, "mean_difference": -0.0433, "mean_absolute_difference_as_percent_of_the_mean_size": 5.1, "mean_absolute_difference_in_changes_between_members_as_percent_of_their_mean_size": 6.1}, "LDA against r²SCAN+rVV10": {"on_each_member's_sign": {"agree": 3, "disagree": 0}, "on_each_pair's_order": {"agree": 3, "disagree": 0}, "mean_difference": 0.04, "mean_absolute_difference_as_percent_of_the_mean_size": 4.7, "mean_absolute_difference_in_changes_between_members_as_percent_of_their_mean_size": 4.1}}}, {"quantity": "the wurtzite phase's d33 with its plane clamped, in pm/V", "methods_and_checks": ["DFT, for one domain at 0 K, from structures that the learned potential PET-MAD proposed. Each functional has its own relaxations. This quantity wasn't checked against measurements in GaN."], "members": [{"member": "n = 0 (Ga48N48)", "r²SCAN+rVV10": 1.31, "r²SCAN": 1.17, "PBEsol": 1.29, "LDA": 1.35}, {"member": "n = 4 (Ga40Mg4Hf4N48)", "r²SCAN+rVV10": 2.42, "r²SCAN": 2.24, "PBEsol": 2.48, "LDA": 2.54}, {"member": "n = 8 (Ga32Mg8Hf8N48)", "r²SCAN+rVV10": 3.57, "r²SCAN": 3.28, "PBEsol": 3.58, "LDA": 3.69}], "agreement": {"margin": 0.05, "all methods": {"on_each_member's_sign": {"agree": 3, "disagree": 0}, "on_each_pair's_order": {"agree": 3, "disagree": 0}}, "r²SCAN against r²SCAN+rVV10": {"on_each_member's_sign": {"agree": 3, "disagree": 0}, "on_each_pair's_order": {"agree": 3, "disagree": 0}, "mean_difference": -0.203, "mean_absolute_difference_as_percent_of_the_mean_size": 8.4, "mean_absolute_difference_in_changes_between_members_as_percent_of_their_mean_size": 6.6}, "PBEsol against r²SCAN+rVV10": {"on_each_member's_sign": {"agree": 3, "disagree": 0}, "on_each_pair's_order": {"agree": 3, "disagree": 0}, "mean_difference": 0.0167, "mean_absolute_difference_as_percent_of_the_mean_size": 1.2, "mean_absolute_difference_in_changes_between_members_as_percent_of_their_mean_size": 3.5}, "LDA against r²SCAN+rVV10": {"on_each_member's_sign": {"agree": 3, "disagree": 0}, "on_each_pair's_order": {"agree": 3, "disagree": 0}, "mean_difference": 0.0933, "mean_absolute_difference_as_percent_of_the_mean_size": 3.8, "mean_absolute_difference_in_changes_between_members_as_percent_of_their_mean_size": 3.5}}}, {"quantity": "the wurtzite phase's thickness coupling kt², in %", "methods_and_checks": ["DFT, for one domain at 0 K, from structures that the learned potential PET-MAD proposed. Each functional has its own relaxations. This quantity wasn't checked against measurements in GaN."], "members": [{"member": "n = 0 (Ga48N48)", "r²SCAN+rVV10": 0.8, "r²SCAN": 0.7, "PBEsol": 0.7, "LDA": 0.9}, {"member": "n = 4 (Ga40Mg4Hf4N48)", "r²SCAN+rVV10": 2.1, "r²SCAN": 1.8, "PBEsol": 2.0, "LDA": 2.3}, {"member": "n = 8 (Ga32Mg8Hf8N48)", "r²SCAN+rVV10": 3.7, "r²SCAN": 3.1, "PBEsol": 3.3, "LDA": 3.8}], "agreement": {"margin": 0.15, "all methods": {"on_each_member's_sign": {"agree": 3, "disagree": 0}, "on_each_pair's_order": {"agree": 3, "disagree": 0}}, "r²SCAN against r²SCAN+rVV10": {"on_each_member's_sign": {"agree": 3, "disagree": 0}, "on_each_pair's_order": {"agree": 3, "disagree": 0}, "mean_difference": -0.333, "mean_absolute_difference_as_percent_of_the_mean_size": 15.2, "mean_absolute_difference_in_changes_between_members_as_percent_of_their_mean_size": 17.2}, "PBEsol against r²SCAN+rVV10": {"on_each_member's_sign": {"agree": 3, "disagree": 0}, "on_each_pair's_order": {"agree": 3, "disagree": 0}, "mean_difference": -0.2, "mean_absolute_difference_as_percent_of_the_mean_size": 9.1, "mean_absolute_difference_in_changes_between_members_as_percent_of_their_mean_size": 10.3}, "LDA against r²SCAN+rVV10": {"on_each_member's_sign": {"agree": 3, "disagree": 0}, "on_each_pair's_order": {"agree": 3, "disagree": 0}, "mean_difference": 0.133, "mean_absolute_difference_as_percent_of_the_mean_size": 6.1, "mean_absolute_difference_in_changes_between_members_as_percent_of_their_mean_size": 3.4}}}, {"quantity": "the wurtzite phase's C33, in GPa", "methods_and_checks": ["DFT, for one domain at 0 K, from structures that the learned potential PET-MAD proposed. Each functional has its own relaxations. Against measurements, the stiffness of stress-free cells in r²SCAN+rVV10 had errors of −2 to +5% (5 values) in GaN."], "members": [{"member": "n = 0 (Ga48N48)", "r²SCAN+rVV10": 449.0, "r²SCAN": 443.0, "PBEsol": 425.0, "LDA": 455.0}, {"member": "n = 4 (Ga40Mg4Hf4N48)", "r²SCAN+rVV10": 365.0, "r²SCAN": 361.0, "PBEsol": 344.0, "LDA": 367.0}, {"member": "n = 8 (Ga32Mg8Hf8N48)", "r²SCAN+rVV10": 302.0, "r²SCAN": 301.0, "PBEsol": 286.0, "LDA": 302.0}], "agreement": {"margin": 1.5, "all methods": {"on_each_member's_sign": {"agree": 3, "disagree": 0}, "on_each_pair's_order": {"agree": 3, "disagree": 0}}, "r²SCAN against r²SCAN+rVV10": {"on_each_member's_sign": {"agree": 3, "disagree": 0}, "on_each_pair's_order": {"agree": 3, "disagree": 0}, "mean_difference": -3.67, "mean_absolute_difference_as_percent_of_the_mean_size": 1.0, "mean_absolute_difference_in_changes_between_members_as_percent_of_their_mean_size": 3.4}, "PBEsol against r²SCAN+rVV10": {"on_each_member's_sign": {"agree": 3, "disagree": 0}, "on_each_pair's_order": {"agree": 3, "disagree": 0}, "mean_difference": -20.3, "mean_absolute_difference_as_percent_of_the_mean_size": 5.5, "mean_absolute_difference_in_changes_between_members_as_percent_of_their_mean_size": 5.4}, "LDA against r²SCAN+rVV10": {"on_each_member's_sign": {"agree": 3, "disagree": 0}, "on_each_pair's_order": {"agree": 3, "disagree": 0}, "mean_difference": 2.67, "mean_absolute_difference_as_percent_of_the_mean_size": 0.7, "mean_absolute_difference_in_changes_between_members_as_percent_of_their_mean_size": 4.1}}}]}